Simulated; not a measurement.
{"formula": "Sr2AmVO6", "space_group": "Fm-3m", "property": "optical response and colour of a metal", "method": {"name": "r²SCAN", "program": "dft", "known_error": "In our tests on 21 metals, its reflectance near 633 nm missed the measured one by 4 percentage points in the median, but by 19 to 28 in copper, TiN and AuAl₂, and in an earlier test by 38 in VN."}, "notes": ["The spectrum is that of independent particles, without local fields or spin–orbit coupling. The free electrons' damping isn't calculated, but taken as 0.1 eV. The transitions between bands are smeared by 0.1 eV, and their lifetimes, which would smooth peaks and dips, are left out.", "A reflectance is a flat surface's at normal incidence, and the colour is that of its mirror reflection in daylight. They and ε are means over polarisations. The film is free-standing and has that mean ε, and the sunlight is AM1.5G. The sphere is far smaller than the wavelength, and a value for a range is a mean over photon energy. The dip is the lowest clear local minimum from 390 to 750 nm, and its place is only rough.", "The remaining notes are on the crystal's structure and ground state.", "Nearly all the compounds of Am from which the hull is built are copies of like elements' compounds, so a missing competing phase is likelier than usual.", "A partly filled 5f shell has several states in r²SCAN, and a calculation can end in one that is up to 0.1 eV per atom above the lowest, with another gap and another ranking of the magnetic orders. In our tests against measurement, r²SCAN bound trivalent americium too weakly, by about 0.8 eV for each Am atom, and tetravalent by 0.4. So it can make americium divalent where it really isn't.", "The ground state's moments on americium are the spins alone, without the orbital moments that spin–orbit coupling brings. In trivalent americium, the usual kind, the orbital moment cancels the spin, so americium may really have no moment.", "r²SCAN puts the filled 5f levels of americium too high and the empty ones too low, which can close a gap, and then makes its magnetic order unreliable.", "Without a U, r²SCAN can turn an insulating oxide or halide with moments into a metal.", "r²SCAN can give a metal moments that are too large, or that the real one lacks, and can choose the wrong order."], "caution": "Some of these results are doubtful; see the notes after them.", "structure": {"cell": {"a": 8.197}, "sites": [["Sr", "8c", 0.25, 0.25, 0.25], ["Am", "4a", 0, 0, 0], ["V", "4b", 0.5, 0.5, 0.5], ["O", "24e", 0.2687, 0, 0]], "relaxed_in": "r²SCAN", "starting_structure": "a guess, made by putting other elements into another crystal's structure, with its cell estimated from like compounds, by learned potentials and a fit to DFT's volumes"}, "values": {"unscreened_plasma_energy_of_free_electrons_eV": null, "lowest_plasmon_eV": null, "interband_onset_eV": null, "reflectance_percent": {"450 nm": 15, "550 nm": 8, "633 nm": 8, "650 nm": 9}, "permittivity_at_633_nm": {"ε1": 1.6, "ε2": 1.3}, "dip_in_reflectance": {"wavelength_nm": 600, "reflectance_percent": 7}, "interband_ε2": {"0.5 eV": 19, "0.75 eV": 17, "1 eV": 6.5, "1.25 eV": 3.6, "1.5 eV": 3.2, "2 eV": 0.99, "3 eV": 0.83, "5 eV": 2.6}, "colour_CIELAB": {"L*": 35, "a*": 2, "b*": -17, "C*": 17}, "sunlight_absorbed_by_an_opaque_piece_percent": 75, "daylight_through_a_10_nm_film_percent": 93, "width_of_hyperbolic_range_eV": null, "absorption_of_a_small_sphere_in_water_um2_per_um3": {"400 to 700 nm": 4.1, "700 to 1350 nm": 18}, "mean_interband_ε2_from_800_to_2500_nm": 9.2}, "ground_state": {"method": "r²SCAN", "program": "dft", "energy_above_hull_meV_per_atom": 175, "magnetic_order": "ferromagnetic"}, "notes_on_the_results": {"notes": ["In this method it is a semimetal, whose few free carriers depend on how the Fermi level is smeared. Their plasma energy comes out about 1.2 eV, which is too rough to count as a value, and the plasmon gets none either.", "Up to 8 eV, the mean ε₂ of the transitions between bands has local peaks of 5.1 at 4.3 eV and 4.2 at 6.2 eV. It is already over 1 at 0.3 eV, the lowest energy that is looked at, so no onset is given. But it falls under 1 higher up. Counting only energies below 5 eV, it stays there longest from 2.00 eV, and that stretch ends at 3.09 eV.", "At 633 nm, by axis, ε is 1.2 + 3.2i along a, 1.8 + 0.41i along b and 1.8 + 0.41i along c. Depending on the polarisation, the reflectance runs from 3 to 18%, a contrast of 16 points by the unrounded values.", "Between 0.5 and 5 eV, a small sphere of it in water absorbs with its most prominent peak at 1.20 eV, where its cross-section for each volume is 32 μm² per μm³ and ε is −3.0 + 2.8i for the polarisation that absorbs most. The sphere's plasmon needs ε₁ near −3.5 and a small ε₂.", "From 1.04 eV to 1.15 eV the crystal is hyperbolic: ε₁ is negative for one polarisation and positive for another, and in both larger in size than ε₂. The loss matters least at 1.08 eV, where ε is −6.9 + 4.6i along b and 4.6 + 4.3i along a. Its lower end is set by the positive ε₁, and just beyond it ε is 4.1 + 4.2i along a. Its upper end is set by the positive ε₁, and just beyond it ε is 4.9 + 4.9i along a.", "These are the figures of the magnetic order that is given, and can change much with that order. The plasma energy and colour can be far off if the moments are false. Correlation, which makes the electrons of a narrow f band heavier, is left out, so the real plasma energies are probably lower. Its magnetic order, with its orbitals, has less symmetry than the structure, and so adds to any difference between polarisations. Domains, or warmth, would average that part out. r²SCAN misplaces the f levels of Am, so the transitions from or to them are unreliable.", "The order of its spins splits polarisations that the structure makes alike, so its contrast between polarisations and any hyperbolic range may owe something to that order, and aren't given as values.", "The remaining notes are on the crystal's structure and ground state.", "A distortion to a lower symmetry strains the crystal by up to 1.1% and shifts atoms by up to 0.01 Å, which is averaged out in the structure that is given."]}, "run_times": {"this_property": ["r²SCAN single point with independent-particle optics (10 atoms, 9×9×9 k-mesh, 71 empty bands, k·p interpolation between the k-points, spin-polarised): 9.6 min on 16 vCPUs (Intel Xeon)."]}}